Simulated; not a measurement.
{"fragment": "CCCHCHCO", "formula": "C5H2O", "face": "Ir(100)", "about": "Part of a network of reactions for the thermal atomic layer deposition of Ir on itself. The slab was cut from the crystal at rev-vdW-DF2's lattice (a = 3.859 Å), and is 7.7 Å thick, with its lowest 60% of atoms held. In rev-vdW-DF2 its surface energy is 22% above that of the lowest face that was tried, (111). In rev-vdW-DF2's tests of this slab with Cl, CO and an adatom, a finer k-mesh than the energies' moved an energy of adsorption by up to 0.009 eV (0.5%), a wider cell (where the site was the same) by 0.02 eV (0.9%), and more held layers by 0.06 eV (3.3%), where the percentages are of those energies' mean size. This face is as it was cut. A real clean Ir(100) takes on a denser, nearly hexagonal top layer, which many adsorbates undo, and which wasn't calculated.", "method": "Plane-wave PAW DFT. rev-vdW-DF2 made the structures and vibrations, from starts that learned potentials proposed, and r²SCAN+rVV10, optB88-vdW and RPBE are single points on those structures. optB88-vdW is close kin to rev-vdW-DF2, so their agreement shows little, and RPBE has no dispersion, so it binds large fragments too weakly. A star marks what is adsorbed. Each fragment is alone in its cell on a clean face, where a film that grows is crowded and rough. Energies are electronic, with no zero-point energy unless they say so. The slab is Ir80, with its lowest 48 atoms held, in a cell of 1.19 nm² by 25 Å, with a dipole correction. Its k-mesh is 2×2 shifted for structures and 3×3 shifted for energies, which are extrapolated from a Gaussian smearing of 0.2 eV. Each energy had a search for lower electronic states. rev-vdW-DF2's also tested for a magnet, and the other methods have spin only where it found one. Free molecules and solids were relaxed in rev-vdW-DF2 too, in cells and meshes of their own, and each method has one cutoff for them and the slab. Atoms count as bonded within 1.22 times the sum of their covalent radii plus 0.1 Å, and hollows of different stacking aren't told apart. Wavenumbers are with the slab held still, so by the reduced mass the stretch of a bond to one of its atoms is too low, by up to about half where that atom is much the lighter.", "search": "The learned potential PET-MAD relaxed 112 starts, which were made by docking it at random sites. It then tried 96 changes to the lowest. Another learned potential relaxed 144 more starts. DFT relaxed 5 of the proposed structures.", "known_errors": ["Against 9 binding energies of H, O and small molecules on Ru, Rh and Ir, derived from measurements, the mean absolute error was 0.33 eV (29% of the mean size) in rev-vdW-DF2, 0.49 (43%) in r²SCAN+rVV10, 0.33 (29%) in optB88-vdW and 0.29 (25%) in RPBE. In rev-vdW-DF2, all of them were too strong. RPBE's error is mostly that of NH₃ and two alkanes, which it binds too weakly or not at all. In rev-vdW-DF2, 7 differences between them of over 0.2 eV (0.61 on average) were 25% off, and 100% had the right sign. So rev-vdW-DF2 missed our pass mark (0.2 eV and 25%, with differences under 50% off and 85% right in sign). Trends between faces are barely tested. No measured case had a halogen, a precursor or a large ligand, or was on Mo or a compound.", "A random 75 early fragments were searched again, about three times as hard and from another seed. In rev-vdW-DF2 that found a state over 0.1 eV lower (3% of a mean formation energy) in 6 of them, by at most 0.8 eV. The larger ones among them had had about 50 to 65 starts on PET-MAD, where later ones have 112."], "first_starts_that_became_something_else_on_PET-MAD": {"CCCHCCO* + H*": 1}, "formation_energy_eV": {"reaction": "5 CH4(g) + H2O(g) → CCCHCHCO* + 10 H2(g)", "rev-vdW-DF2": 4.98, "r²SCAN+rVV10": 5.53, "optB88-vdW": 5.08, "RPBE": 6.84, "range": "1.86 eV, 33% of their mean size (0.55 eV without RPBE)", "signs": "agree"}, "in_rev-vdW-DF2": {"bonded": "C to 2 Ir (×2); C to 1 Ir (×3)", "bonds_to_the_slab_Å": {"C1–Ir(s)": [2.0, 2.01], "C2–Ir(s)": [2.03, 2.17], "C3–Ir(s)": [2.18], "C5–Ir(s)": [2.19], "C7–Ir(s)": [2.04]}, "own_bonds_Å": {"C1–C2": 1.43, "C2–C3": 1.44, "C3–H4": 1.1, "C3–C5": 1.49, "C5–H6": 1.1, "C5–C7": 1.51, "C7–O8": 1.2}, "bader_charge_e": -0.67, "bader_charges_e": {"C1": -0.29, "C2": -0.25, "C3": -0.04, "H4": 0.09, "C5": -0.08, "H6": 0.07, "C7": 0.88, "O8": -1.04}, "work_function_eV": {"clean": 5.81, "with_it": 5.62}, "d_band_centre_of_the_bonded_atoms_when_clean_eV": -2.02, "largest_move_of_a_slab_atom_Å": 0.14, "wavenumbers_cm-1": "61 149 214 262 372 390 416 438 477 508 560 606 682 815 857 926 966 1070 1207 1233 1343 1685 2992 3038", "poses_and_their_eV_above_it_on_the_structures_mesh": [["C to 2 Ir (×2); C to 1 Ir (×3)", 0.0], ["C to 4 Ir; C to 2 Ir (×2); C to 1 Ir (×2); O to 1 Ir", 0.14], ["C to 3 Ir; C to 2 Ir (×2); O to 2 Ir", 0.18], ["C to 2 Ir (×3); O to 2 Ir", 0.29]], "structure_Å": "C1 0.00 0.00 1.19; C2 -0.08 1.39 1.51; C3 0.86 2.32 2.08; H4 1.58 1.94 2.82; C5 0.66 3.79 2.03; H6 1.23 4.33 2.80; C7 -0.78 4.26 2.00; O8 -1.44 4.59 2.95; Ir(s) 1.37 -0.98 0.11; Ir(s) -1.37 -0.98 0.10; Ir(s) 1.49 1.77 0.06; Ir(s) -1.46 1.77 0.07; Ir(s) 1.36 4.46 0.07; Ir(s) -1.36 4.48 0.05"}, "run_times": ["a search for a fragment's poses with the learned potential PET-MAD (88 atoms): 822 s on 16 vCPUs (AMD EPYC).", "relaxations with a learned potential, and not DFT (88 atoms): 15 s on one shared H100.", "rev-vdW-DF2 relaxation of a slab, 6 runs (80 to 88 atoms): 58 to 228 s each on 16 vCPUs (AMD EPYC, Intel Xeon).", "rev-vdW-DF2 single point on a slab, with a search for lower electronic states, 3 runs (80 to 88 atoms): 29 to 972 s each on 16 vCPUs (AMD EPYC, Intel Xeon).", "r²SCAN+rVV10 single point on a slab, with a search for lower electronic states, 2 runs (80 to 88 atoms): 193 to 721 s each on 16 vCPUs (AMD EPYC, Intel Xeon).", "optB88-vdW single point on a slab, with a search for lower electronic states, 2 runs (80 to 88 atoms): 49 to 82 s each on 16 vCPUs (AMD EPYC).", "RPBE single point on a slab, with a search for lower electronic states, 2 runs (80 to 88 atoms): 56 to 194 s each on 16 vCPUs (AMD EPYC, Intel Xeon).", "rev-vdW-DF2 force constants of an adsorbate by finite differences in the DFT code, 2 runs (88 atoms): 639 to 674 s each on 16 vCPUs (AMD EPYC)."]}